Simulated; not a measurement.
{"formula": "C19H11N3", "space_group": "P-1", "property": "refractive index and optical absorption", "method": {"name": "r²SCAN+rVV10 by independent particles, moved to HSE06's gap, without excitons, local fields, phonons or spin–orbit coupling", "program": "dft", "known_error": "In our tests on three crystals of molecules or rare-gas atoms the refractive index was 6 to 9% too high, partly because their relaxed cells are denser than the measured ones."}, "notes": ["Local fields, which are strong in a molecule or a molecular ion, would lower the index most along its bonds, and can halve the birefringence.", "The onsets rest on HSE06's gap, which is too narrow in such crystals, and leave out excitons, which lower a real edge and so take back much of that error, or reverse it. In our two tests, that gap lay 0.3 and 0.4 eV above the measured edge of absorption.", "Coordinates of k are in the reciprocal axes of the conventional cell."], "caution": "The crystal's structure or ground state is in some doubt; see the notes after the results.", "structure": {"cell": {"a": 8.77, "b": 9.075, "c": 9.794, "alpha": 83.86, "beta": 62.28, "gamma": 78.16}, "sites": [["C", "2i", 0.0274, 0.2156, 0.4495], ["C", "2i", 0.0238, 0.7764, 0.887], ["C", "2i", 0.058, 0.1382, 0.3256], ["C", "2i", 0.0904, 0.8016, 0.7205], ["C", "2i", 0.1207, 0.6659, 0.5072], ["C", "2i", 0.1599, 0.5092, 0.7083], ["C", "2i", 0.1889, 0.92, 0.1484], ["C", "2i", 0.1928, 0.6549, 0.6218], ["C", "2i", 0.1995, 0.0168, 0.2453], ["C", "2i", 0.1943, 0.574, 0.3835], ["C", "2i", 0.2074, 0.912, 0.676], ["C", "2i", 0.244, 0.3774, 0.6354], ["C", "2i", 0.3234, 0.8022, 0.0753], ["C", "2i", 0.3287, 0.446, 0.3589], ["C", "2i", 0.353, 0.993, 0.2634], ["C", "2i", 0.3514, 0.3576, 0.4726], ["C", "2i", 0.3904, 0.345, 0.9743], ["C", "2i", 0.4739, 0.7792, 0.0963], ["C", "2i", 0.4886, 0.8764, 0.19], ["H", "2i", 0.0676, 0.5089, 0.8299], ["H", "2i", 0.106, 0.1908, 0.5104], ["H", "2i", 0.0729, 0.9323, 0.1323], ["H", "2i", 0.1457, 0.5964, 0.2982], ["H", "2i", 0.2246, 0.2757, 0.7056], ["H", "2i", 0.3097, 0.7247, 0.0065], ["H", "2i", 0.3335, 0.6565, 0.563], ["H", "2i", 0.3668, 0.0677, 0.3346], ["H", "2i", 0.404, 0.4053, 0.2415], ["H", "2i", 0.3938, 0.1395, 0.796], ["H", "2i", 0.4423, 0.2514, 0.4383], ["N", "2i", 0.03, 0.2387, 0.9813], ["N", "2i", 0.3003, 0.9982, 0.6383], ["N", "2i", 0.2815, 0.4477, 0.0311]], "relaxed_in": "r²SCAN+rVV10", "starting_structure": "a measured one from the Crystallography Open Database"}, "values": {"refractive_index_at_long_wavelengths": 2.0, "electronic_permittivity": 4.01, "refractive_index_at_589_nm": 2.34, "refractive_index_at_589_nm_by_polarisation": {"at 48° from b": 1.73, "at 22° from c": 1.89, "at 42° from b": 3.15}, "birefringence_at_long_wavelengths": 0.764, "birefringence_at_589_nm": 1.418, "abbe_number": null, "onset_of_direct_absorption_at_1_per_μm_eV": 2.51, "onset_above_band_gap_eV": 0.04, "onset_of_direct_absorption_at_10_per_μm_eV": 2.51, "direct_absorption_at_589_nm_per_μm": 0, "efficiency_of_an_ideal_solar_cell_0.5_μm_thick_by_direct_absorption_percent": 10.5}, "ground_state": {"method": "r²SCAN+rVV10", "program": "dft", "energy_above_hull_meV_per_atom": 328, "magnetic_order": "none"}, "notes_on_the_results": {"notes": ["Every transition is moved up by 0.59 eV, which makes the least direct gap 2.51 eV, as in HSE06. The band gap in HSE06 is 2.47 eV, and without phonons nothing is absorbed between the two.", "The transition across r²SCAN+rVV10's least direct gap, at a point near k = (−0.01, 0.1, 0.2), is allowed: its Kane energy 2|p|²/m is 1.03 eV, as a mean over polarisations.", "The polarisations' onsets lie close together: their spread, from where one reaches 1 per μm to where all do, is 0.05 eV.", "Up to 10 eV, the mean ε₂, smoothed by 0.1 eV, has 7 peaks, of which the lowest in energy and the most prominent are 6.6 at 2.6 eV, 2.9 at 3.7 eV, 3.3 at 6.1 eV and 3.1 at 8.8 eV.", "The mean index rises by 1.2626 from 656 to 486 nm, for an Abbe number of 1.1, which doesn't count, since the crystal absorbs at or near those wavelengths.", "Sunlight (AM1.5G) offers 6.6 mA/cm² above the band gap of 2.47 eV, of which a film 500 nm thick on a mirror, with no reflection at its front, absorbs 5.3. With only the radiative loss of a perfect absorber with that gap, a film's efficiency would be 10.5%.", "The remaining notes are on the crystal's structure and ground state.", "Its volume ends 7% smaller than in the measured structure from which it began. The calculation leaves out thermal and zero-point expansion.", "In our tests on crystals of molecules, so narrow a gap in r²SCAN+rVV10 was typically 25 to 40% narrower than HSE06's, which may itself be too narrow."]}, "run_times": {"this_property": ["HSE06 single point with band energies (66 atoms, 18 k-points, bands at 8 k-points): 31 s on 32 vCPUs (AMD EPYC).", "r²SCAN+rVV10 single point with independent-particle optics (66 atoms, 36 k-points, 264 bands, k·p interpolation between the k-points): 99 s on 16 vCPUs (Intel Xeon).", "r²SCAN+rVV10 single point with independent-particle optics (66 atoms, 36 k-points, 1 k-point for the optics, 86 empty bands): 65 s on 16 vCPUs (Intel Xeon).", "Together these used 60 vCPU-minutes."]}}